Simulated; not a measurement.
{"step": "CH2* → CH* + H*", "covered_by": "C*, 4 in the cell, or 3.9 a nm²", "face": "Ir(111)", "about": "Part of a network of reactions for the thermal atomic layer deposition of Ir on itself. The slab was cut from the crystal at rev-vdW-DF2's lattice (a = 3.859 Å), and is 11.1 Å thick, with its lowest 67% of atoms held. In rev-vdW-DF2's tests of this slab with Cl, CO and an adatom, a finer k-mesh than the energies' moved an energy of adsorption by up to 0.02 eV (1.0%), a wider cell (where the site was the same) by 0.05 eV (2.3%), and more held layers by 0.06 eV (2.9%), where the percentages are of those energies' mean size.", "method": "Plane-wave PAW DFT in our DFT code. rev-vdW-DF2 made the structures and vibrations, from starts that learned potentials proposed, and r²SCAN+rVV10, optB88-vdW and RPBE are single points on those structures. optB88-vdW is close kin to rev-vdW-DF2, so their agreement shows little. RPBE has no dispersion, so it binds large fragments too weakly, to the slab and to each other. A star marks what is adsorbed. Energies are electronic, with no zero-point energy unless they say so. PET-MAD ran with D3 dispersion. The slab is Ir96, with its lowest 64 atoms held, in a cell of 1.03 nm² by 27.5 Å, with a dipole correction. Its k-mesh is 2×2 shifted for structures and 3×3 shifted for energies, which are extrapolated from a Gaussian smearing of 0.2 eV. Each energy had a search for lower electronic states. rev-vdW-DF2's also tested for a magnet, and the other methods have spin only where it found one. In a bond or a structure the slab's atoms are marked (s) and the layer's (l), and z is from the slab's highest atom under the layer alone. Atoms count as bonded within 1.22 times the sum of their covalent radii plus 0.1 Å, and hollows of different stacking aren't told apart. Wavenumbers are with the slab held still, so by the reduced mass the stretch of a bond to one of its atoms is too low, by up to about half where that atom is much the lighter. The layer is held still too, so the stretch of a heavy atom's bond to one of its light atoms can be several times too low. The layer's copies are spectators, and whatever the equation names is added to them. Every structure has that same count, which stay whole on the slab but are arranged anew, and its energy is taken against the layer alone, as its own search arranged it, which needn't be the lowest way. What is added can squeeze the spectators into the rest of a small cell, which can cost more than on a wide face at this coverage. Only a metal atom that is added, bare or in a complex, may bond to spectators, and not if one of its ligands is their like. Any other bond to one counts as another species, and so as another step. Whether such a layer would form, or last at a process's temperature, isn't tested here. Each reactant and product is at its lowest found, in a cell of its own with the whole layer.", "the_layer_alone_in_rev-vdW-DF2": {"copies_by_their_bonds": {"C to 3 Ir": 4}}, "search": "The learned potential PET-MAD began 18 scans and 40 guesses with the bonds half made, tried tops in 64 further arrangements of the spectators, and refined the lowest. DFT tried 3 of its lowest paths, and a lower one may exist. Moves between sites, of the spectators too, are taken to be faster than the step.", "known_errors": ["Against 15 barriers of small molecules on Ru, Rh, Ir and NiAl, derived from measurements (three are those of functionals that match molecular beams, one of them RPBE), the mean absolute error was 0.41 eV (46% of the mean size) in rev-vdW-DF2, 0.50 (55%) in r²SCAN+rVV10, 0.35 (39%) in optB88-vdW and 0.16 (18%) in RPBE. On average rev-vdW-DF2 put the 7 from the gas 0.56 eV (77%) too low, the 5 splittings on the surface 0.29 eV (31%) too low and the 3 recombinations 0.28 eV (22%) too high. In rev-vdW-DF2, 29 differences between them of over 0.2 eV (0.87 on average) were 58% off, and 86% had the right sign. So rev-vdW-DF2 missed our pass mark (0.2 eV and 25%, with differences under 50% off and 85% right in sign). RPBE met it. Trends between faces are barely tested. No measured case had a halogen, a precursor or a large ligand, or was on Mo or a silicide.", "That check is of clean faces. Among spectators only two values were checked, water's binding among O on Ru and CO's barrier to burning among O on Rh (with 0.44 of a layer, against the measured 0.5), and the mean absolute error was 0.18 eV (20% of the mean size) in rev-vdW-DF2, 0.33 (37%) in r²SCAN+rVV10, 0.18 (21%) in optB88-vdW and 0.27 (30%) in RPBE. These are too few for a pass.", "A lower arrangement may exist. A fragment that is no step's reactant has seldom had such a start.", "Of 161 random states and tops on covered faces, a search twice as long from another seed found one lower by over 0.1 eV for 29 (18%), by 1.12 eV at most, and only a higher one for 25. It found one for 1 of the 2 that had none.", "In 14 random cases with no spin in the narrower cells, VASP's r²SCAN+rVV10 gave the saddles' heights over their two ends within 0.008 eV of this program's on average (1.0% of their mean size), and 0.04 eV at worst."], "outcome": "The top is a saddle that was converged on DFT's forces, with a negative curvature along its mode. DFT relaxations from its two sides gave the structures before and after it. Those could stop at 0.05 eV/Å, so either may be a shelf and no true minimum.", "top_above_the_reactants_eV": {"covered": {"rev-vdW-DF2": 0.06, "r²SCAN+rVV10": -0.01, "optB88-vdW": 0.16, "RPBE": 0.12, "range": "0.17 eV, of values near zero (0.17 eV without RPBE)"}, "clean": {"rev-vdW-DF2": 0.07, "r²SCAN+rVV10": 0.06, "optB88-vdW": 0.11, "RPBE": 0.1}}, "top_above_the_products_eV": {"covered": {"rev-vdW-DF2": 0.49, "r²SCAN+rVV10": 0.49, "optB88-vdW": 0.53, "RPBE": 0.47, "range": "0.06 eV, 12% of their mean size (0.04 eV without RPBE)"}, "clean": {"rev-vdW-DF2": 0.82, "r²SCAN+rVV10": 0.91, "optB88-vdW": 0.78, "RPBE": 0.77}}, "reaction_energy_eV": {"covered": {"rev-vdW-DF2": -0.43, "r²SCAN+rVV10": -0.5, "optB88-vdW": -0.37, "RPBE": -0.35, "range": "0.15 eV, 36% of their mean size (0.13 eV without RPBE)", "signs": "agree"}, "clean": {"rev-vdW-DF2": -0.74, "r²SCAN+rVV10": -0.85, "optB88-vdW": -0.67, "RPBE": -0.67}}, "rise_of_the_top_from_the_clean_face_eV": {"rev-vdW-DF2": 0.27, "r²SCAN+rVV10": 0.22, "optB88-vdW": 0.32, "RPBE": 0.31, "range": "0.10 eV, 36% of their mean size (0.10 eV without RPBE)", "signs": "agree"}, "rates": {"about": "By transition-state theory, at kT/h over the highest in free energy of the top and the two sides, with no tunnelling, diffusion or count of equivalent paths. Where two fragments meet, a constant is per site, and is to be multiplied by both coverages. The adsorbate's atoms vibrate harmonically on a rigid slab, with imaginary modes and those under 50 cm⁻¹ raised to that, which understates the entropy of what is loosely bound. They leave out the layer's own vibrations and the entropy of its arrangements.", "°C": [200, 300, 400], "forward": {"rev-vdW-DF2_zero_point_change_to_the_top_eV": -0.13, "rev-vdW-DF2_prefactor_over_the_top_at_300_°C_per_s": "6.5e+12", "log10_rate_constant_per_s": {"rev-vdW-DF2": [13.0, 13.1, 13.1], "r²SCAN+rVV10": [13.0, 13.1, 13.1], "optB88-vdW": [12.4, 12.5, 12.6], "RPBE": [12.9, 12.9, 12.9], "range": [0.6, 0.6, 0.5], "range_without_RPBE": [0.6, 0.6, 0.5]}}, "backward": {"rev-vdW-DF2_zero_point_change_to_the_top_eV": -0.02, "rev-vdW-DF2_prefactor_over_the_top_at_300_°C_per_s": "7.2e+12", "log10_rate_constant_per_s": {"rev-vdW-DF2": [7.4, 8.4, 9.2], "r²SCAN+rVV10": [6.6, 7.8, 8.6], "optB88-vdW": [7.4, 8.4, 9.1], "RPBE": [8.1, 9.0, 9.6], "range": [1.5, 1.2, 1.0], "range_without_RPBE": [0.8, 0.6, 0.6]}}}, "in_rev-vdW-DF2": {"apart": {"CH2*": "C to 2 Ir", "CH*": "C to 3 Ir", "H*": "H to 1 Ir"}, "along_the_path": {"before": {"eV_against_the_top_on_the_structures_mesh": 0.0, "parting_C1–H3_Å": 1.24, "bonded": "C to 3 Ir; H to 1 Ir"}, "top": {"eV_against_the_top_on_the_structures_mesh": 0.0, "parting_C1–H3_Å": 1.36, "bonded": "C to 3 Ir; H to 1 Ir"}, "after": {"eV_against_the_top_on_the_structures_mesh": -0.45, "parting_C1–H3_Å": 2.29, "bonded": "C to 3 Ir; H to 1 Ir"}}, "at_the_top": {"bonds_to_the_slab_Å": {"C1–Ir(s)": [2.02, 2.03, 2.16], "H3–Ir(s)": [1.71]}, "own_bonds_Å": {"C1–H2": 1.1, "C1–H3": 1.36}, "bader_charge_e": -0.23, "bader_charges_e": {"C1": -0.37, "H2": 0.12, "H3": 0.02}, "work_function_eV": {"the_layer_alone": 5.92, "with_it": 5.55}, "wavenumbers_cm-1": "298i 424 440 527 651 725 1120 1850 3002", "to_the_nearest_spectators_Å": ["H3–C(l) 3.41", "C1–C(l) 4.07", "C1–C(l) 4.21"], "structure_Å": "C1 0.00 0.00 1.35; H2 -0.25 -0.15 2.41; H3 1.15 0.65 1.68; Ir(s) 0.07 -1.52 0.01; Ir(s) -1.24 0.88 0.01; Ir(s) 1.48 0.81 0.01; C(l) 1.46 3.98 1.05; C(l) -3.96 -0.88 1.09; C(l) 2.83 -3.11 1.06"}}, "notes": ["On the clean face, the saddle's mode hardly changes the reacting C–H distance, so it's mainly another motion, such as a turn, a slide or an approach to the slab."], "doubts": ["Some of these results are doubtful; see the notes after them."], "notes_on_the_results": {"doubts": ["In rev-vdW-DF2 1 of 4 starts of CH2* didn't stay as they were. The lowest of those became CH* + H*, 0.20 eV below the given state, which may be short-lived.", "In rev-vdW-DF2 1 of 2 starts of CH2* on the clean face didn't stay as they were. The lowest of those became CH* + H*, 0.62 eV below the given state, which may be short-lived."]}, "run_times": ["a search for a fragment's layers with the learned potential PET-MAD (116 atoms): 1,825 s on 16 vCPUs (AMD EPYC).", "anneals by molecular dynamics, and relaxations with a learned potential, and not DFT (100 atoms): 67 s on one shared H100.", "relaxations with a learned potential, and not DFT (100 atoms): 1 s on one shared H100.", "rev-vdW-DF2 relaxation of a slab in our DFT code, 5 runs (100 atoms): 61 to 103 s each on 16 vCPUs (AMD EPYC).", "rev-vdW-DF2 single point on a slab in our DFT code, with a search for lower electronic states, 3 runs (100 to 103 atoms): 84 to 720 s each on 16 vCPUs (AMD EPYC, Intel Xeon).", "a search for a fragment's poses with the learned potential PET-MAD (99 atoms): 127 s on 16 vCPUs (AMD EPYC).", "a search for a step's saddles with the learned potential PET-MAD, 2 runs (99 to 103 atoms): 957 to 1,558 s each on 16 vCPUs (AMD EPYC, Intel Xeon).", "a search for a fragment's poses among spectators with the learned potential PET-MAD (103 atoms): 131 s on 16 vCPUs (AMD EPYC).", "rev-vdW-DF2 search for a saddle and its ends in our DFT code, with the learned potential PET-MAD choosing the steps (103 atoms): 1,487 s on 16 vCPUs (AMD EPYC).", "r²SCAN+rVV10 single point on a slab in our DFT code, with a search for lower electronic states, 2 runs (100 to 103 atoms): 222 to 266 s each on 16 vCPUs (AMD EPYC).", "optB88-vdW single point on a slab in our DFT code, with a search for lower electronic states, 2 runs (100 to 103 atoms): 59 to 82 s each on 16 vCPUs (AMD EPYC).", "RPBE single point on a slab in our DFT code, with a search for lower electronic states, 2 runs (100 to 103 atoms): 48 to 131 s each on 16 vCPUs (AMD EPYC, Intel Xeon).", "rev-vdW-DF2 force constants of an adsorbate by finite differences in our DFT code (103 atoms): 609 s on 16 vCPUs (AMD EPYC)."]}